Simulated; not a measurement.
{"film": "amorphous In–Zn oxide (In:Zn = 1:3)", "defect": "one added H", "series": "Added H atoms in amorphous In–Zn oxide (In:Zn = 1:3), from site to site", "method": "Plane-wave PAW DFT in our DFT code, at the one k-point (¼, ¼, ¼) and at the film's own fixed lattice. r²SCAN found the structures, with the middle of a smooth cutoff at 330 eV in the searches and then at 540 eV. HSE06, DD-PBE0 and HISS are single points at those structures, at 510 eV. DD-PBE0 has 1/ε∞ = 0.252 of exact exchange, by the film's calculated ε∞, and HISS is a double range-separated hybrid. An even number of electrons was relaxed without spin, and then tested for a lower magnetic state in r²SCAN, but in the hybrids only at saddles with a narrow gap. \"HSE06, relaxed\" is no single point, but has each structure converged again in HSE06. At each charge DFT relaxed starting structures about the site, and for a full shell that stayed there a learned potential proposed more. The lowest form at the site was taken, which needn't be the lowest in the cell. Where hops were searched, it then settled, step by step, into any lower minimum that it reaches with its electrons kept, either over less than 0.2 eV or, if that minimum is no hop away, by a way no higher than its lowest hop. Values are for the settled form unless they say otherwise. H was searched throughout one sphere, of radius 3.5 Å about an O, so its forms lie at different places. At +1 it's a hydroxyl. At −1 it was searched as H⁻ on metal, and separately as a hydroxyl beside two electrons that metals trap within 4.2 Å of the H, and a level takes the lower of those in each method unless it says otherwise. That second search mostly began by drawing two metals together as the O between them made way. It had no learned potential, hops or settling, so how fast its form arises is unknown, and charge 0 wasn't started from it. A formation energy has the Fermi level at the conduction edge, counts O from ½O₂ and H from ½H₂ at rest, and has Kumagai and Oba's correction for a charge's images. A level (q/q′) is the Fermi level at which those charges tie. Levels are counted from the same method's conduction edge in the perfect cell, with its atoms at rest, so a negative one is in the gap and a positive one in the band. That edge is at Γ, from a 2×2×2 mesh. Electrons that spread over more than a quarter of the atoms are the band's, and give no value. Atoms' shares and charges, lengths and harmonic wavenumbers are r²SCAN's. A free energy adds the ideal gas and three modes for each atom that comes or goes, and no other change in the film's vibrations or edges. To see whether the glass itself had relaxed, each full shell's form was undone, with any missing O put back in the best of up to 25 holes. A form one hop away wasn't, and may include such a gain. It's the end of one of the lowest few hops, and others may end lower. In, Ga and Zn count as bonded to O within 2.65, 2.35 and 2.5 Å, and to H within 2.45, 2.2 and 2.25. A bond to O is broken or made if it passes that by 0.15 Å on both sides. Coordinates are in Å from the O, the vacant site, the H or the middle of two H.", "film's_making": "The film is modelled by 7 cubic, periodic and stoichiometric cells of 153 atoms, with no surface and no hydrogen of their own. A learned potential cooled each from a melt, at 30 K/ps from 1,900 to 700 K, at no pressure. Most compositions were cooled more slowly, but those like this one then tend to crystallise. 3 more of this film's cells were dropped for beginning to crystallise. r²SCAN relaxed the cells to zero pressure, though a cube keeps a shear stress of about 1 GPa, and aged them: it put a vacancy (neutral, and +2) or a proton at each O, or a hydride beside each metal atom, relaxed, undid that and relaxed again, and kept any form that was over 0.04 eV lower with no O–O or metal–metal bond. A wider search can still find lower ones. A sputtered or ALD film isn't made so, and its structure may differ.", "known_errors": "At 34 sites r²SCAN's search was repeated with twice the effort and another seed. Of their 60 forms, 49 kept their energy within 0.05 eV. Seven came out lower, by up to 0.4 eV (about 30% of r²SCAN's gap), and four higher, by up to 0.75. Forms in five compositions were relaxed again in cells eight times as large, in r²SCAN at the lower cutoff and with no new search. Some bare vacancies then gave their electrons to the band, and fell by 0.4 to 1.5 eV (30% of r²SCAN's gap or more), so the small cell can hold forms that a film wouldn't. They were all three neutral ones whose filled level lay within 0.3 eV of the conduction edge, three of 13 from there to 0.7, and seven of nine at +1 within 0.6, but none of 13 deeper forms. With electrons kept at the defect, 39 levels moved by 0.05 eV (root mean square; 4% of that gap), and 81 formation energies by 0.06, but 20 others, in which more than five atoms move over 0.5 Å, by 0.18 (15%). At the same structures, 16 r²SCAN levels differed in VASP by 0.04 eV, and 40 formation energies by 0.07 (root mean squares; 3 and 5% of the gap). From each method's conduction edge, 29 levels lay on average 0.57 eV higher in r²SCAN than in the RPA with G₀W₀'s edge, and 0.40 higher in HSE06 (19 and 14% of G₀W₀'s gap). DD-PBE0's and HISS's differed from the RPA's by 2 and 5% of it (root mean squares), though their gaps are 17% wider. Those tests were made before the hydroxyl was searched at −1. With about twice the starts its energy stayed within 0.05 eV at 17 of 24 sites, fell at six, by up to 0.3 eV (about 25% of r²SCAN's gap), and rose at one, by 0.4. A site then also starts from the whole cell's other minima, which lowered about one in eight, by a median of 0.3 eV and up to 1.2. Others may be missed by as much. In cells eight times as large, 20 forms with two electrons trapped beside one H were relaxed again too. Five of the nine whose filled level lay over r²SCAN's conduction edge or within 0.3 eV of it gave them to the band, but none of 11 deeper ones. With their electrons kept, their levels moved by 0.05 eV (root mean square; 3% of r²SCAN's gap). With the hydroxyl, 13 r²SCAN levels differed in VASP by 0.02 eV (2% of the gap), and 11 lay on average 0.57 eV over the RPA's, HSE06's 0.36 over, DD-PBE0's 0.04 under and HISS's 0.06 over (19, 12, 1 and 2% of G₀W₀'s gap). The correction for images puts its whole charge at the H, which by a model of two point charges lowers its level by about 0.02 eV.", "lab_check": "We found no measured thermodynamic level or formation energy of this defect in an amorphous film, so those and their trends with composition are unchecked. r²SCAN and HSE06 make H a shallow donor in crystalline ZnO, In₂O₃ and β-Ga₂O₃, as H or muonium is observed to be, while DD-PBE0 and HISS put its (+1/−1) level 0.3 eV under β-Ga₂O₃'s conduction edge. In dense amorphous InGaZnO₄ each method makes the lowest H⁺ stabler than the lowest H⁻ up to the conduction edge, in all eight cells, and in HSE06 no neutral atom was stable at any of 58 sites, as measured carriers and muons imply. A hydroxyl beside two trapped electrons, which was searched after that check, is stabler than the cell's lowest H⁺ at the edge in one of them in DD-PBE0 and HISS, and in none in r²SCAN or HSE06. With no bar set, H⁻'s filled level there (at the 50 or so sites where it stood out from the valence band) was on average 27% shallower in HSE06 than a measured state that grows with H but may be OH's, and 3 to 6% deeper in HISS and DD-PBE0. Five of hydrogen's harmonic wavenumbers in crystalline ZnO and In₂O₃ were 5.3% from measured ones in r²SCAN (root mean square, with the stretches' anharmonicity taken out), which just misses our bar of 5%. HSE06's gap of amorphous InGaZnO₄ is 21% under measured ones, and DD-PBE0's and HISS's are 8 to 9% over.", "cell": {"atoms": "In18 Zn54 O81", "side_Å": 12.42, "film's_density_g/cm³": 6.03}, "site": "cell 7, site 131, an O that was chosen at random, apart from its cell's others", "cell's_gap_eV": {"r²SCAN": 0.84, "HSE06": 1.93, "DD-PBE0": 2.64, "HISS": 2.81, "HSE06, relaxed": 1.99}, "calculated_static_permittivity_in_the_correction": 13.3, "charges": [{"charge": "+1", "starting_structures": "58, of which 17 went to another place or bonding", "hydrogen_is": "a hydroxyl", "hydrogen": [{"nearest_O_Å": 0.964, "next_O_Å": 2.37, "between_those_O_Å": 2.7, "nearest_O's_metals": "Zn at 1.93 Å (4 O), Zn at 2.11 Å (5 O), Zn at 2.15 Å (5 O)", "Bader_charge_e": 0.56}], "from_the_chosen_site_Å": 4.24, "film's_change": {"furthest_move": "Zn by 0.75 Å", "move_over_0.5_Å": "2 Zn and 2 O", "bonds_broken": "2 Zn–O", "bonds_made": "1 In–O and 2 Zn–O"}, "atoms_within_3.5_Å_xyz": "H 0.00 0.00 0.00; O -0.52 0.75 -0.31; O -0.45 -1.54 -1.75; Zn 0.43 1.66 -1.73; Zn -1.98 -0.42 -1.36; Zn 0.23 -2.62 -0.34; Zn -2.11 1.41 0.91; Zn 1.05 2.41 1.19; O -0.47 -2.46 1.51; O -2.93 -0.38 0.37; O 2.23 -2.25 -0.34; O -0.71 2.61 1.71; Zn 2.59 -0.78 -1.74; O 1.82 2.59 -0.63; O 1.85 0.71 -2.70; Zn -2.35 -2.16 1.04; O 2.51 1.26 1.89; Zn 0.16 -1.52 3.04", "H's_wavenumbers_cm⁻¹": [3758, 818, 549], "formation_energy_eV": {"r²SCAN": -1.34, "HSE06": -1.27, "DD-PBE0": -0.97, "HISS": -1.17, "HSE06, relaxed": -1.24}, "of_which_the_images'_correction_in_r²SCAN_eV": 0.1, "to_add_for_a_free_energy_eV": {"for its H, against 0.05 bar of H₂": {"100 °C": 0.43}}}, {"charge": "0", "searched_without": "any start from the hydroxyl beside trapped electrons, which with one electron may be a form too, and the lowest", "starting_structures": "2, of which 1 trapped their charge elsewhere in the film and 1 gave electrons to the conduction band", "no_form": "r²SCAN found none here, and the hybrids weren't tried."}, {"charge": "−1", "searched_as": "H⁻ on metal", "starting_structures": "45, of which 10 went to another place or bonding and 11 gave electrons to the conduction band", "hydrogen_is": "H on metal", "hydrogen": [{"nearest_O_Å": 2.365, "its_metals": "Zn at 1.62 Å (3 O), Zn at 1.93 Å (4 O), In at 2.22 Å (5 O)", "Bader_charge_e": -0.47}], "from_the_chosen_site_Å": 2.84, "film's_change": {"furthest_move": "O by 1.93 Å", "move_over_0.5_Å": "2 O", "bonds_broken": "2 Zn–O", "bonds_made": "4 Zn–O"}, "atoms_within_3.5_Å_xyz": "H 0.00 0.00 0.00; Zn -1.06 -1.22 0.10; Zn 0.31 1.71 0.84; In 1.05 0.08 -1.95; O 1.74 1.49 -0.59; O -1.27 1.39 2.04; O -2.33 -0.76 -1.38; O -0.09 -2.84 -0.43; Zn 1.27 -0.38 2.64; O 2.00 -1.68 -1.40; O -1.82 -1.52 1.86; O 2.45 -1.09 1.43; Zn 1.78 -2.56 0.33; O -0.36 1.44 -2.84; O -0.27 3.32 -0.09; Zn 3.32 0.47 0.18; O 1.45 1.63 2.62", "H's_wavenumbers_cm⁻¹": [1673, 743, 461], "highest_filled_Kohn–Sham_level_with_over_8%_on_H,_where_near_or_over_the_valence_edge_eV": {"HSE06": -1.6, "DD-PBE0": -2.3, "HISS": -2.42, "HSE06, relaxed": -1.65}, "formation_energy_eV": {"r²SCAN": 1.62, "HSE06": 1.43, "DD-PBE0": 1.11, "HISS": 0.99, "HSE06, relaxed": 1.4}, "of_which_the_images'_correction_in_r²SCAN_eV": 0.11, "to_add_for_a_free_energy_eV": {"for its H, against 0.05 bar of H₂": {"100 °C": 0.29}}}, {"charge": "−1", "searched_as": "a hydroxyl beside two trapped electrons", "starting_structures": "96, of which 76 gave electrons to the conduction band, 1 went to another place or bonding and 4 trapped their charge elsewhere in the film", "hydrogen_is": "a hydroxyl", "hydrogen": [{"nearest_O_Å": 0.988, "next_O_Å": 1.76, "between_those_O_Å": 2.66, "nearest_O's_metals": "Zn at 2.04 Å (5 O), Zn at 2.10 Å (4 O), Zn at 2.15 Å (4 O), In at 2.63 Å (4 O)", "Bader_charge_e": 0.58}], "trapped_electrons": {"of_the_highest_filled_level": "In with 4 O has 19% (and gains 0.56 e)"}, "from_the_chosen_site_Å": 2.47, "film's_change": {"furthest_move": "O by 0.61 Å", "move_over_0.5_Å": "1 O", "bonds_broken": "1 Zn–O"}, "atoms_within_3.5_Å_xyz": "H 0.00 0.00 0.00; O -0.71 0.44 0.53; O 1.30 0.09 -1.18; Zn -0.65 1.92 -1.03; Zn 0.29 0.33 2.38; Zn -2.27 -0.88 0.42; Zn -0.09 -0.63 -2.40; Zn 1.97 -1.54 -0.11; O 1.21 -1.33 1.77; O -1.59 -1.49 -1.53; In 2.32 1.51 0.24; O -0.92 1.14 -2.81; O 0.93 2.99 -0.57; O 1.70 1.67 2.22; O -1.53 -2.72 0.98; O 3.35 -0.24 0.74; Zn -0.92 -3.23 -0.81", "H's_wavenumbers_cm⁻¹": [3281, 966, 798], "trapped_electrons'_Kohn–Sham_level_eV": {"r²SCAN": 0.51, "HSE06": 0.23, "DD-PBE0": -0.36, "HISS": 0.07, "HSE06, relaxed": -0.06}, "formation_energy_eV": {"r²SCAN": 1.32, "HSE06": 1.23, "DD-PBE0": 0.97, "HISS": 1.19, "HSE06, relaxed": 1.14}, "of_which_the_images'_correction_in_r²SCAN_eV": 0.05, "to_add_for_a_free_energy_eV": {"for its H, against 0.05 bar of H₂": {"100 °C": 0.43}}, "relaxed_at_+1,_in_r²SCAN_at_the_lower_cutoff": {"over_the_form_given_at_+1_eV": 1.11, "film's_furthest_atom_from_its_first_place_Å": 0.88}}], "level_(+1/−1)_from_the_conduction_edge_eV": {"r²SCAN": 1.33, "HSE06": 1.25, "DD-PBE0": 0.97, "HISS": 1.08, "HSE06, relaxed": 1.19}, "that_level_with_each_form_at_−1_eV": {"searched as H⁻ on metal": {"r²SCAN": 1.48, "HSE06": 1.35, "DD-PBE0": 1.04, "HISS": 1.08, "HSE06, relaxed": 1.32}, "searched as a hydroxyl beside two trapped electrons": {"r²SCAN": 1.33, "HSE06": 1.25, "DD-PBE0": 0.97, "HISS": 1.18, "HSE06, relaxed": 1.19}}, "stable_charge_at_the_conduction_edge,_before_any_hop": {"r²SCAN": "+1", "HSE06": "+1", "DD-PBE0": "+1", "HISS": "+1", "HSE06, relaxed": "+1"}, "those_methods_agree_on_it": true, "notes": ["At charge +1, it settled outside the places or the bonding that were searched, and the values are for where it went.", "In the second form at −1, in r²SCAN, HSE06, HISS and relaxed HSE06, the highest filled level lies over the conduction edge or within 0.3 eV of it, so in a larger cell the band may take its electrons."], "note_on_the_runs": "A run of rough relaxations has up to four, with the time of all and the steps of the longest.", "run_times": ["rough r²SCAN relaxations of a search, in our DFT code, 32 runs (153 to 154 atoms): 35 to 517 s each on 8 vCPUs (AMD EPYC).", "relaxations with a learned potential, and not DFT, 2 runs (154 atoms): 6 to 10 s each on one shared H100.", "rough r²SCAN relaxations of a search, in our DFT code, 29 runs (153 to 154 atoms): 61 to 1,893 s each on 4 vCPUs (AMD EPYC, Intel Xeon).", "r²SCAN relaxation and single point, in our DFT code, 4 runs (153 to 154 atoms): 157 to 1,162 s each on 8 vCPUs (AMD EPYC, Intel Xeon).", "single points in HSE06, DD-PBE0, HISS, with the search for lower states, in our DFT code, 2 runs (154 atoms): 38 to 46 s each on one H100.", "HSE06 relaxation and single point, in our DFT code, 2 runs (154 atoms): 20 to 29 s each on one H100.", "r²SCAN force constants by finite differences, in our DFT code, 3 runs (154 atoms): 132 to 553 s each on 8 vCPUs (AMD EPYC, Intel Xeon).", "single points in HSE06, DD-PBE0, HISS, with the search for lower states, in our DFT code, 2 runs (153 to 154 atoms): 33 to 45 s each on one H200.", "HSE06 relaxation and single point, in our DFT code, 2 runs (153 to 154 atoms): 22 to 32 s each on one H200.", "the molecule H₂ in each method, in our DFT code (2 atoms): 55 s on one H200.", "rough r²SCAN relaxations of a search, in our DFT code (153 atoms): 7 s on one H200.", "r²SCAN relaxation and single point, in our DFT code (153 atoms): 12 s on one H200.", "single points in r²SCAN, HSE06, DD-PBE0, HISS, with the search for lower states, in our DFT code (153 atoms): 113 s on one H200.", "single points in HSE06, with the search for lower states, in our DFT code (153 atoms): 38 s on one H200."]}